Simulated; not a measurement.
{"property": "hyperfine couplings of a paramagnetic defect, as ESR and ENDOR would see them", "host": "bulk hexagonal BN", "formula": "BN", "defect": "Mg on a site of B next to an interstitial H", "symbol": "Mg_B–H_i", "charge": 1, "spin_S": "1/2", "method": "Every coupling is calculated by DFT, and not measured, in the plane-wave PAW program VASP 6.6.1 (a patched build), with the tensors as in Szász, Hornos, Marsman and Gali (Phys. Rev. B 88, 075202). Each is under its method's name: the screened hybrid HSE06; DD-PBE0, an unscreened hybrid with a share of 1/ε∞ = 0.262 of exact exchange (with ε∞ from r²SCAN in our DFT code); the meta-GGA r²SCAN; or the GGA PBEsol. With less exact exchange a trapped carrier tends to spread further. The cell has 168 sites, on the measured lattice (Wyckoff, Crystal Structures, volume 1, 1963), with the Γ point alone, a cutoff of 405 eV and the PAW files B, H, Mg_pv and N. The starting structure and the spin came from an earlier search over sites, shapes and spins, in r²SCAN and HSE06 in our DFT code. HSE06 relaxed it at that spin, aiming at forces under 0.05 eV/Å. Each method was then made self-consistent at that one structure and spin, from HSE06's orbitals. The contact term includes VASP's perturbative term for the core's polarisation at B and N, which VASP finds with a GGA's potential in every method. It leaves out the frozen core's polarisation at Mg. The calculation is scalar-relativistic, with no spin–orbit coupling, and so has no g shift and no orbital term. It has no vibrations either. Nuclear spins, moments and abundances are from EasySpin's table, after Stone (IAEA INDC(NDS)-0658 and 0650).", "lab_check": "For nuclei other than transition-metal guests' own, the method passed its check against 73 measured couplings of 45 centres: HSE06's median error in a coupling's size was 7%, with 65 within 30%. DD-PBE0's was 7%, r²SCAN's 10% and PBEsol's 19%. HSE06's median error in 16 measured quadrupole couplings' sizes was 8%, and 58 of 71 centres had the point group of their source's model. Signs weren't checked, and many of the measured values were read from abstracts or from others' tables. Another 8 measured centres have no finished calculation.", "known_error": "In tests in HSE06 on a few centres, the largest coupling of the atom with the most spin changed by up to 7% in a cell twice as large (5 centres, in SiC, AlN, Si₃N₄ and HfO₂), by up to 3% with a higher cutoff and finer grids (9 centres), and by under 1% when relaxed further (10). In the first two of those tests, weaker couplings changed by up to 11% and 6%. All of those were at the Γ point. For five more centres in smaller cells of InGaZnO₄, In₂O₃ and ZnO, three of them at a mean-value point, the higher cutoff and finer grids changed none by over 4%. In narrower gaps the spin reaches further, and the errors are larger: for Se⁺ in Si, in PBEsol, 512 sites on a mesh changed the nearest Si's coupling by about 20%, and a weaker one by over a factor of two. Each PAW file was tested on a few small radicals or free ions, against all-electron X2C in PySCF in the same functional, with the coupling's operator by our own code. Each isotope below has VASP's error in a for the worst test with s-like spin, and for the worst with pure p or d spin, whose a comes from polarisation alone, where there was such a test. Those errors are percentages of the all-electron HSE06 value, and a positive one lies on the side away from zero. With p or d spin, much of r²SCAN's and PBEsol's difference from HSE06 in a is this error in the core's treatment, so b and the atoms' spins compare the functionals more fairly. The field gradients weren't tested in that way. Quadrupole couplings of B, Zn, Ga, Ge and In may be somewhat off. Searching 61 defects again, with three times the random moves, found a lower state at 7 of their 183 stable charges (4%).", "definitions": "Couplings are for H = S·A·I, with the state's whole spin S, and include the sign of the isotope's magnetic moment. The isotropic part a is the contact term. The axial part b is half of the dipolar principal value of largest size, so an axial tensor has a + 2b along its axis and a − b across it. At g = 2, 28.0 MHz splits a line by 1 mT. Vzz is the electric field gradient's principal value of largest size, and η is |Vxx − Vyy|/|Vzz|. In the methods other than HSE06, b and Vzz are from the principal values whose axes lie nearest to HSE06's. An atom's spin is the net spin, in electrons, of all the space that is nearer to it than to any other atom, so a vacancy's is shared among its neighbours. The parts by angular momentum are those within its PAW sphere, which misses much of a diffuse orbital and can take in some of a neighbour's. Places are in Å from the defect's middle. They and the axes are in the Cartesian frame of the primitive cell below. A small v is a vacancy.", "structure_in_HSE06": {"in_words": "One Mg lies between the sites, with 4 N at 1.96 to 2.12 Å and 1 H at 2.12 Å. One H lies between the sites, with 1 N at 1.02 Å. A 3-fold site of B is empty, 1.25 Å from the Mg and 1.06 Å from the H. Those two atoms are 2.12 Å apart.", "atoms_as_element_x_y_z_spin": ["Mg 0.15 0.06 1.10 0.00", "H -0.37 -0.21 -0.95 0.01", "N -1.14 -0.62 -0.42 0.00", "N 1.56 -0.58 -0.09 0.22", "N 0.23 1.76 0.04 0.57"]}, "spin_on_all_atoms_by_element": {"HSE06": {"B": 0.02, "H": 0.01, "Mg": 0.0, "N": 0.97}, "DD-PBE0": {"B": 0.02, "H": 0.01, "Mg": 0.0, "N": 0.97}, "r²SCAN": {"B": 0.01, "H": 0.01, "Mg": 0.0, "N": 0.98}, "PBEsol": {"B": 0.05, "H": 0.01, "Mg": 0.0, "N": 0.94}}, "isotopes": {"¹H": {"I": "1/2", "γ/2π_MHz/T": 42.577, "natural_abundance_percent": 99.9885, "tests_on_radicals": {"with s-like spin": {"all_electron_a_in_HSE06_MHz": 1440, "VASP's_error_percent": {"HSE06": 0, "r²SCAN": 1, "PBEsol": 0}}}}, "²⁵Mg": {"I": "5/2", "γ/2π_MHz/T": -2.608, "Q_barn": 0.199, "natural_abundance_percent": 10.0, "tests_on_radicals": {"with s-like spin": {"all_electron_a_in_HSE06_MHz": -177, "VASP's_error_percent": {"HSE06": 0, "r²SCAN": -6, "PBEsol": 0}}, "VASP's_error_in_b_in_HSE06_percent": 1}}, "¹⁴N": {"I": "1", "γ/2π_MHz/T": 3.078, "Q_barn": 0.02044, "natural_abundance_percent": 99.632, "tests_on_radicals": {"with s-like spin": {"all_electron_a_in_HSE06_MHz": 127, "VASP's_error_percent": {"HSE06": 2, "r²SCAN": 13, "PBEsol": 5}}, "with pure p spin": {"all_electron_a_in_HSE06_MHz": 26.2, "VASP's_error_percent": {"HSE06": 6, "r²SCAN": 67, "PBEsol": 22}}, "VASP's_error_in_b_in_HSE06_percent": 3}}, "¹¹B": {"I": "3/2", "γ/2π_MHz/T": 13.663, "Q_barn": 0.04059, "natural_abundance_percent": 80.1, "tests_on_radicals": {"with s-like spin": {"all_electron_a_in_HSE06_MHz": 375, "VASP's_error_percent": {"HSE06": 1, "r²SCAN": 2, "PBEsol": 4}}, "with pure p spin": {"all_electron_a_in_HSE06_MHz": -22.0, "VASP's_error_percent": {"HSE06": 99, "r²SCAN": -81, "PBEsol": 5}}, "VASP's_error_in_b_in_HSE06_percent": 2}}}, "about_the_shells": "No symmetry was imposed on the runs. The approximate point group has those of the crystal's operations that keep the nearby atoms within 0.07 Å (0.2 Å in a flexible network, if its bonds match), and the main spins and their couplings within 15%, in HSE06 or on a mesh if one was run. Spins and tensors are averaged over it, since the supercell and its k-point often have less symmetry than the defect. Where they split like nuclei by more than that, the group found is too low. A shell is the nuclei of one element that lie about as far from the defect's middle and whose principal values match within about 5% of the largest, by symmetry or by chance. Its values are their mean, and its place, neighbours and axis are those of one of them. Only the defect's own atoms, those with the most spin and the most strongly coupled are given, and none that lies nearly as close to the defect's image in the next cell. The values are for one frozen structure, whose spin can be gathered on fewer atoms than ESR finds. A real centre that hops or tunnels between like distortions shows their average, and one on another of the host's sites may differ.", "approximate_point_group": "C1", "shells": [{"nucleus": "¹H", "count": 1, "role": "the defect's own", "place_Å": "-0.37 -0.21 -0.95", "from_the_nearest_atom_with_the_most_spin_Å": 2.28, "neighbours": "1 N at 1.02 Å and 1 Mg at 2.12 Å", "spin_on_each_atom": {"HSE06": 0.009, "DD-PBE0": 0.009, "r²SCAN": 0.009, "PBEsol": 0.012}, "spin_in_its_sphere_in_HSE06": {"p": -0.001}, "isotropic_a_MHz": {"HSE06": 2.31, "DD-PBE0": 2.45, "r²SCAN": 2.17, "PBEsol": 0.64}, "axial_b_MHz": {"HSE06": 4.46, "DD-PBE0": 4.59, "r²SCAN": 3.86, "PBEsol": 3.32}, "principal_values_in_HSE06_MHz": [11.2, -6.26, 1.97]}, {"nucleus": "²⁵Mg", "count": 1, "role": "the defect's own", "place_Å": "0.15 0.06 1.10", "from_the_nearest_atom_with_the_most_spin_Å": 2.0, "neighbours": "4 N at 1.96 to 2.12 Å and 1 H at 2.12 Å", "spin_on_each_atom": {"HSE06": 0.0, "DD-PBE0": 0.0, "r²SCAN": 0.001, "PBEsol": 0.004}, "spin_in_its_sphere_in_HSE06": {"s": -0.003, "d": 0.003}, "isotropic_a_MHz": {"HSE06": 8.26, "DD-PBE0": 8.37, "r²SCAN": 6.68, "PBEsol": 5.59}, "axial_b_MHz": {"HSE06": -0.58, "DD-PBE0": -0.59, "r²SCAN": -0.52, "PBEsol": -0.51}, "principal_values_in_HSE06_MHz": [9.0, 8.68, 7.09], "axis_of_b_in_HSE06": "-0.36 0.91 -0.22", "quadrupole_coupling_eQVzz/h_MHz": {"HSE06": -12.0, "DD-PBE0": -12.0, "r²SCAN": -11.3, "PBEsol": -10.4}, "η_in_HSE06": 0.49}, {"nucleus": "¹⁴N", "count": 1, "role": "the one with the most spin in HSE06", "place_Å": "0.23 1.76 0.04", "neighbours": "2 B at 1.44 Å and 1 Mg at 2.00 Å", "spin_on_each_atom": {"HSE06": 0.573, "DD-PBE0": 0.585, "r²SCAN": 0.514, "PBEsol": 0.422}, "spin_in_its_sphere_in_HSE06": {"s": 0.02, "p": 0.406}, "isotropic_a_MHz": {"HSE06": 34.1, "DD-PBE0": 34.4, "r²SCAN": 43.6, "PBEsol": 20.8}, "core's_part_of_a_in_HSE06_MHz": -29.5, "axial_b_MHz": {"HSE06": 29.8, "DD-PBE0": 30.4, "r²SCAN": 27.2, "PBEsol": 21.6}, "principal_values_in_HSE06_MHz": [93.7, 5.02, 3.64], "axis_of_b_in_HSE06": "-0.07 0.87 0.49", "quadrupole_coupling_eQVzz/h_MHz": {"HSE06": 3.52, "DD-PBE0": 3.62, "r²SCAN": 2.97, "PBEsol": 2.3}, "η_in_HSE06": 0.48}, {"nucleus": "¹⁴N", "count": 1, "place_Å": "1.56 -0.58 -0.09", "from_the_nearest_atom_with_the_most_spin_Å": 2.69, "neighbours": "2 B at 1.41 to 1.42 Å and 1 Mg at 1.96 Å", "spin_on_each_atom": {"HSE06": 0.215, "DD-PBE0": 0.209, "r²SCAN": 0.242, "PBEsol": 0.258}, "spin_in_its_sphere_in_HSE06": {"s": 0.013, "p": 0.159}, "isotropic_a_MHz": {"HSE06": 28.9, "DD-PBE0": 28.7, "r²SCAN": 33.1, "PBEsol": 25.5}, "core's_part_of_a_in_HSE06_MHz": -11.3, "axial_b_MHz": {"HSE06": 11.6, "DD-PBE0": 11.2, "r²SCAN": 13.0, "PBEsol": 13.3}, "principal_values_in_HSE06_MHz": [52.1, 17.7, 16.8], "axis_of_b_in_HSE06": "0.75 -0.58 0.30", "quadrupole_coupling_eQVzz/h_MHz": {"HSE06": -1.16, "DD-PBE0": -1.17, "r²SCAN": -1.24, "PBEsol": -1.23}, "η_in_HSE06": 0.73}, {"nucleus": "¹¹B", "count": 1, "place_Å": "1.52 2.37 -0.14", "from_the_nearest_atom_with_the_most_spin_Å": 1.44, "neighbours": "3 N at 1.44 Å", "spin_on_each_atom": {"HSE06": -0.002, "DD-PBE0": -0.002, "r²SCAN": -0.005, "PBEsol": 0.003}, "spin_in_its_sphere_in_HSE06": {"s": -0.004, "p": -0.007}, "isotropic_a_MHz": {"HSE06": -18.0, "DD-PBE0": -18.4, "r²SCAN": -19.6, "PBEsol": -11.0}, "core's_part_of_a_in_HSE06_MHz": 1.24, "axial_b_MHz": {"HSE06": 3.3, "DD-PBE0": 3.39, "r²SCAN": 2.88, "PBEsol": 2.37}, "principal_values_in_HSE06_MHz": [-22.8, -19.9, -11.4], "axis_of_b_in_HSE06": "0.85 0.45 -0.27", "quadrupole_coupling_eQVzz/h_MHz": {"HSE06": 3.74, "DD-PBE0": 3.76, "r²SCAN": 3.77, "PBEsol": 3.48}, "η_in_HSE06": 0.18}, {"nucleus": "¹¹B", "count": 1, "place_Å": "-1.05 2.36 -0.22", "from_the_nearest_atom_with_the_most_spin_Å": 1.44, "neighbours": "3 N at 1.44 to 1.45 Å", "spin_on_each_atom": {"HSE06": 0.005, "DD-PBE0": 0.005, "r²SCAN": 0.002, "PBEsol": 0.01}, "spin_in_its_sphere_in_HSE06": {"s": -0.002, "p": -0.001}, "isotropic_a_MHz": {"HSE06": -13.6, "DD-PBE0": -13.8, "r²SCAN": -15.2, "PBEsol": -7.13}, "core's_part_of_a_in_HSE06_MHz": 0.31, "axial_b_MHz": {"HSE06": 4.92, "DD-PBE0": 5.01, "r²SCAN": 4.5, "PBEsol": 3.86}, "principal_values_in_HSE06_MHz": [-20.2, -16.8, -3.72], "axis_of_b_in_HSE06": "0.84 -0.40 0.36", "quadrupole_coupling_eQVzz/h_MHz": {"HSE06": 3.66, "DD-PBE0": 3.68, "r²SCAN": 3.69, "PBEsol": 3.39}, "η_in_HSE06": 0.14}, {"nucleus": "¹⁴N", "count": 1, "place_Å": "-1.04 3.80 -0.21", "from_the_nearest_atom_with_the_most_spin_Å": 2.42, "neighbours": "3 B at 1.44 to 1.46 Å", "spin_on_each_atom": {"HSE06": 0.045, "DD-PBE0": 0.045, "r²SCAN": 0.047, "PBEsol": 0.042}, "spin_in_its_sphere_in_HSE06": {"s": 0.003, "p": 0.035}, "isotropic_a_MHz": {"HSE06": 7.25, "DD-PBE0": 7.37, "r²SCAN": 7.91, "PBEsol": 5.41}, "core's_part_of_a_in_HSE06_MHz": -2.58, "axial_b_MHz": {"HSE06": 2.75, "DD-PBE0": 2.76, "r²SCAN": 2.84, "PBEsol": 2.48}, "principal_values_in_HSE06_MHz": [12.8, 4.63, 4.38], "axis_of_b_in_HSE06": "-0.25 0.76 -0.60", "quadrupole_coupling_eQVzz/h_MHz": {"HSE06": 0.23, "DD-PBE0": 0.24, "r²SCAN": 0.22, "PBEsol": 0.25}, "η_in_HSE06": 0.74}, {"nucleus": "¹⁴N", "count": 1, "place_Å": "1.50 3.81 -0.17", "from_the_nearest_atom_with_the_most_spin_Å": 2.42, "neighbours": "3 B at 1.44 to 1.45 Å", "spin_on_each_atom": {"HSE06": 0.04, "DD-PBE0": 0.039, "r²SCAN": 0.043, "PBEsol": 0.043}, "spin_in_its_sphere_in_HSE06": {"s": 0.003, "p": 0.031}, "isotropic_a_MHz": {"HSE06": 6.23, "DD-PBE0": 6.34, "r²SCAN": 6.92, "PBEsol": 4.79}, "core's_part_of_a_in_HSE06_MHz": -2.26, "axial_b_MHz": {"HSE06": 2.4, "DD-PBE0": 2.4, "r²SCAN": 2.59, "PBEsol": 2.47}, "principal_values_in_HSE06_MHz": [11.0, 3.96, 3.7], "axis_of_b_in_HSE06": "0.20 0.76 -0.62", "quadrupole_coupling_eQVzz/h_MHz": {"HSE06": 0.29, "DD-PBE0": 0.29, "r²SCAN": 0.32, "PBEsol": 0.42}, "η_in_HSE06": 0.78}], "agreement_between_methods": {"about": "Each is against HSE06. The overlap is 1 − Σ|s − s′|/Σ(|s| + |s′|) over all atoms, and is 1 where their spins are the same. The counts and the mean are over the shells above that have a principal value of 5 MHz or more in HSE06, and the mean is of the changes' sizes, in the principal value whose axis lies nearest to that of HSE06's largest. DD-PBE0 has nearly HSE06's share of exact exchange in this host, so their agreement is little test.", "DD-PBE0": {"overlap_of_the_atoms'_spins": 0.99, "shells_with_the_same_sign_of_a": "8 of 8", "same_strongest_shell": true, "mean_change_in_the_largest_principal_value_percent": 2}, "r²SCAN": {"overlap_of_the_atoms'_spins": 0.93, "shells_with_the_same_sign_of_a": "8 of 8", "same_strongest_shell": true, "mean_change_in_the_largest_principal_value_percent": 9}, "PBEsol": {"overlap_of_the_atoms'_spins": 0.85, "shells_with_the_same_sign_of_a": "8 of 8", "same_strongest_shell": true, "mean_change_in_the_largest_principal_value_percent": 25}}, "host_crystal": {"space_group": "P6_3/mmc", "primitive_cell_Å": ["2.5040 0.0000 0.0000", "-1.2520 2.1685 0.0000", "0.0000 0.0000 6.6610"], "supercell_matrix": [[-2, 3, -1], [-2, 3, 1], [5, 3, -1]], "nearest_image_Å": 12.8}, "run_times": ["a rough start in PBEsol or PBEsol+U, an HSE06 relaxation, and the couplings in HSE06 and then in the three other methods, in VASP (169 atoms): 2,546 s on 16 vCPUs (AMD EPYC)."]}